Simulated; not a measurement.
{"formula": "BaTb2ZnO5", "space_group": "Pnma", "property": "effective masses", "method": {"name": "r²SCAN without spin–orbit coupling or phonons, as the bare bands' conductivity masses, averaged over each edge's carriers at 300 K", "program": "Our DFT code and BoltzTraP2 26.3.1", "known_error": "We have no test with 4f electrons in the core, and in our tests against HSE06 with spin–orbit coupling, r²SCAN's mean masses were 8% off for the electrons of 12 semiconductors and 13% off for the holes of nine, which were mostly too light."}, "notes": ["A carrier's mass is the harmonic mean over directions.", "The distance to the next band is the least at one k-point, among the states within 0.1 eV of the edge.", "Real 4f levels, which are left out, can lie within the gap, and then take the place of a band edge.", "The remaining notes are on the crystal's structure and ground state.", "Tb is calculated as trivalent, with its 4f electrons held in the core, so their moment and levels are left out. Its PAW file is pslibrary's, regenerated with an added f projector that was set by agreement with VASP.", "Tb's filled 4f level can really lie above the anions' bands, and narrow the gap greatly.", "The gap in r²SCAN is usually too narrow, unless a real 4f level lies inside it."], "structure": {"cell": {"a": 12.373, "b": 5.727, "c": 7.092}, "sites": [["Ba", "4c", 0.1, 0.25, 0.0768], ["Tb", "4c", 0.2077, 0.25, 0.6197], ["Tb", "4c", 0.4254, 0.25, 0.9], ["Zn", "4c", 0.3495, 0.25, 0.309], ["O", "4c", 0.3997, 0.25, 0.5727], ["O", "8d", 0.0657, 0.5037, 0.6665], ["O", "8d", 0.2248, 0.0022, 0.3572]], "relaxed_in": "r²SCAN", "starting_structure": "a measured one from the Crystallography Open Database"}, "values": {"electron_mass_mₑ": 1.0, "electron_masses_by_direction_mₑ": {"along b": 0.73, "along c": 0.94, "along a": 2.1}, "electron_density_of_states_mass_mₑ": 0.99, "effective_density_of_conduction_states_at_300_K_per_cm3": 2.5e+19, "conduction_bottom_at": "Γ", "distance_to_the_next_conduction_band_eV": 0.0, "hole_mass_mₑ": 1.0, "hole_masses_by_direction_mₑ": {"along b": 0.6, "along a": 0.9, "along c": 11}, "hole_density_of_states_mass_mₑ": 1.7, "effective_density_of_valence_states_at_300_K_per_cm3": 5.7e+19, "valence_top_at": "Γ", "distance_to_the_next_valence_band_eV": 0.0}, "ground_state": {"method": "r²SCAN", "program": "our DFT code", "energy_above_hull_meV_per_atom": 0, "magnetic_order_without_4f_moments": "none"}, "run_times": {"this_property": ["Our DFT code, r²SCAN single point with band energies, 6 runs (36 atoms, 16 k-points): from 19 s (bands at 28 k-points) to 80 s (bands at 320 k-points) on 16 vCPUs (AMD EPYC), summing to 5.2 min.", "Our DFT code, r²SCAN single point with band energies (36 atoms, 16 k-points, bands at 1 k-point): 26 s on 4 vCPUs (AMD EPYC).", "BoltzTraP2, band interpolation and Boltzmann transport (36 atoms, 6 bands, 455 irreducible k-points): 10 s on 4 vCPUs (AMD EPYC).", "Together these used 86 vCPU-minutes."]}}